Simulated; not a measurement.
{"material": "amorphous ZrO₂", "defect": "Eu in place of Zr", "method": "These results are calculated by density functional theory, in the hybrid HSE06 unless a key names another functional. The film is modelled by 6 periodic cells, with no surface, which were chosen from 12 for a low energy and a wide gap. First the learned potential PET-MAD-S 1.6 quenched them from the melt at about 70 K/ps, with springs to keep hot anions from pairing. r²SCAN then aged each by keeping whichever of over 100 local disturbances lowered it, and r²SCAN+rVV10 relaxed it to zero stress. Plain r²SCAN then relaxed its atoms once more. Each site is a random Zr atom of a cell. The film only relaxes about the defect, and isn't melted or annealed with it, so an impurity that was there during growth may be bonded otherwise. Our plane-wave PAW DFT code relaxed each charge at fixed volume and spin, first in r²SCAN (500 eV) from distorted starts and from the neighbouring charges' structures, and then in HSE06 (450 eV) from the best of those, at Γ. Spin–orbit coupling and zero-point motion are left out. Charged cells have Kumagai and Oba's correction, and vertical levels that of Gake et al., both in our own code, with the film's dielectric constants from perturbation theory in r²SCAN, at Γ in one to three of its cells.", "known_error": "In our tests, mostly on vacancies, H and main-group guests in oxides and nitrides, a site's thermodynamic level in HSE06 moved by 0.05 eV in VASP at the same structures (root mean square), by 0.2 in a cell four times as large, and by 0.2 with 60% more starts, which moved a mean of six sites by 0.1. Most hardly moved, and a few by 1 eV or more. Those starts moved HSE06's vertical levels by 0.4 eV, and formation energies in both HSE06 and r²SCAN by 0.2, apart from two sites in Si₃N₄. Where we compared them, HSE06's gaps of such cells lay from about 1.5 eV under measured ones (SiO₂ and AlN) to about 1 over (Nb₂O₅), so whether a level near an edge is in a real film's gap isn't settled.", "check_against_measurements": "In HSE06, eleven vertical levels in amorphous oxides were 0.9 eV from measured absorption, photoemission and detrapping energies (root mean square), which misses our bar of 0.6, though an absorption also has the attraction that these leave out. The error in a change was 1.2 eV, against 2.1 for predicting none. HSE06's thermodynamic levels in two silicate glasses failed against redox potentials in melts: under 80% of pairs were in order, and changes were worse than predicting none. A melt compensates each charge and these cells don't, and the errors follow the defect's charge, by about 1 eV for each unit.", "warnings": ["Where a relaxed state has an unpaired hole on the film's anions, its spin was only tried parallel to the 4f shell's."], "definitions": "A level is the Fermi level at which two relaxed charges are equal in energy, whatever barrier lies between them. A vertical level keeps the atoms of its first charge, and has no attraction between electron and hole. Each method's edges are its own highest filled and lowest empty levels of the same cell with nothing added. They can be tail states, and they and the film's own traps can lie on the miscoordinated atoms that a fast quench leaves. U is the level at which a charge gains an electron less that at which it loses one. It is given only at sites where every carrier is on or beside the defect, and the spin on the Eu changes in both steps with no bond between anions made or broken, so its mean needn't be the difference of the mean levels. A carrier counts as spread if under about half of it lies in a sphere of 15 atoms' volume. So small a cell can't hold a shallow, hydrogen-like state. A state with no unpaired electron is spin-restricted. Each method has its own state of each charge, which is the lowest that it found, except that one with a spread carrier has to be 0.7 eV lower to count, and one with a carrier trapped elsewhere 0.5 eV. Charges that weren't tried can be lower, as the film itself can trap further carriers. A bond is any contact within 0.45 Å of the covalent radii's sum that no third atom bridges at over 80°. Formation energies have the Fermi level at the method's own valence edge, and exchange atoms with distorted bcc Eu and ω-Zr. They leave out what the glass itself gained, where undoing the defect shows a gain. If the Eu held all the change, its formal valence would be the charge plus 4. An atom's spin or share is that in its Voronoi cell.", "charges_tried": ["0", "−1", "−2"], "site": "6 of 6", "place_angstrom": [2.06, 10.68, 1.35], "bonds_of_the_Zr_that_was_there_in_r2scan": "O at 1.97, O at 2.04, O at 2.05, O at 2.12, O at 2.19, O at 2.33 Å", "the_host_cells_atoms_by_number_of_bonds_in_r2scan": {"O": {"2": 3, "3": 46, "4": 23}, "Zr": {"5": 1, "6": 15, "7": 19, "8": 1}}, "structure_before_relaxing_made_from_the_r2scan_host": {"lattice_angstrom": [[10.994, 0.081, 0.074], [0.081, 10.905, 0.126], [0.074, 0.126, 11.398]], "positions_angstrom": {"O1": [4.86, 6.27, 2.72], "O2": [1.33, 9.78, 9.16], "O3": [1.56, 4.63, 2.19], "O4": [8.63, 9.08, 5.44], "O5": [1.15, 8.59, 0.86], "O6": [3.17, 3.55, 7.18], "O7": [1.29, 1.63, 1.76], "O8": [3.25, 0.79, 4.55], "O9": [8.78, 1.88, 11.35], "O10": [1.94, 6.89, 8.3], "O11": [4.23, 0.2, 7.14], "O12": [4.74, 4.0, 4.58], "O13": [1.36, 8.25, 5.72], "O14": [10.68, 7.02, 3.38], "O15": [9.12, 9.49, 0.29], "O16": [6.85, 5.17, 5.95], "O17": [9.93, 2.84, 2.06], "O18": [4.96, 5.86, 8.53], "O19": [7.55, 9.6, 9.31], "O20": [2.74, 5.62, 5.71], "O21": [7.05, 10.8, 6.62], "O22": [7.15, 7.21, 10.56], "O23": [6.08, 8.7, 4.34], "O24": [2.41, 1.27, 8.63], "O25": [8.53, 10.79, 3.04], "O26": [8.61, 3.41, 7.22], "O27": [5.68, 0.13, 3.44], "O28": [7.58, 5.42, 1.07], "O29": [0.25, 1.06, 4.26], "O30": [7.29, 3.99, 10.38], "O31": [9.87, 10.48, 9.27], "O32": [3.7, 9.11, 5.3], "O33": [3.99, 8.4, 8.26], "O34": [10.1, 6.32, 1.08], "O35": [4.88, 6.81, 5.82], "O36": [9.74, 4.17, 11.08], "O37": [2.22, 6.03, 0.09], "O38": [5.79, 3.35, 7.77], "O39": [5.4, 1.76, 5.48], "O40": [8.26, 4.4, 3.23], "O41": [3.13, 10.69, 11.05], "O42": [10.56, 3.95, 4.82], "O43": [4.65, 7.76, 10.76], "O44": [3.84, 3.52, 2.21], "O45": [0.65, 4.57, 8.17], "O46": [1.56, 3.14, 10.99], "O47": [7.77, 1.54, 8.84], "O48": [0.28, 0.12, 0.01], "O49": [0.97, 2.34, 6.91], "O50": [8.19, 2.13, 5.07], "O51": [9.76, 0.25, 6.69], "O52": [10.43, 7.45, 10.1], "O53": [6.68, 10.76, 0.66], "O54": [9.17, 5.47, 8.89], "O55": [4.88, 5.27, 11.4], "O56": [10.93, 6.08, 6.26], "O57": [7.51, 7.74, 2.2], "O58": [3.2, 4.48, 9.71], "O59": [2.13, 3.36, 4.54], "O60": [9.99, 8.19, 7.39], "O61": [2.49, 6.91, 3.2], "O62": [8.65, 6.5, 4.8], "O63": [4.62, 2.54, 10.69], "O64": [10.85, 9.64, 4.29], "O65": [10.77, 2.22, 9.39], "O66": [2.59, 9.57, 2.97], "O67": [6.43, 2.47, 2.07], "O68": [5.2, 10.3, 9.78], "O69": [3.85, 0.82, 1.68], "O70": [1.78, 10.8, 6.7], "O71": [5.13, 8.7, 1.71], "O72": [6.96, 8.06, 7.41], "Zr73": [1.81, 3.17, 8.94], "Zr74": [4.86, 4.76, 6.45], "Zr75": [8.81, 6.31, 2.68], "Zr76": [0.59, 2.77, 3.28], "Zr77": [10.78, 2.15, 0.3], "Zr78": [8.27, 11.0, 10.63], "Zr79": [8.59, 9.63, 7.56], "Zr80": [4.85, 0.69, 11.36], "Zr81": [5.99, 8.37, 9.26], "Zr82": [1.09, 4.3, 6.12], "Zr83": [8.92, 3.3, 9.26], "Zr84": [1.01, 6.73, 1.73], "Zr85": [5.31, 10.55, 5.5], "Zr86": [2.97, 1.64, 6.38], "Zr87": [1.74, 10.13, 4.79], "Zr88": [10.83, 6.56, 8.28], "Zr89": [9.38, 0.24, 4.6], "Zr90": [4.16, 8.17, 3.35], "Zr91": [8.58, 4.17, 5.24], "Zr92": [4.9, 2.08, 3.3], "Zr93": [6.91, 7.29, 5.61], "Zr94": [7.09, 1.93, 6.89], "Zr95": [8.93, 6.11, 10.81], "Zr96": [6.99, 9.75, 2.47], "Zr97": [0.28, 0.51, 7.99], "Zr98": [10.95, 9.33, 10.79], "Zr99": [10.35, 7.87, 5.25], "Zr100": [8.01, 3.36, 1.32], "Zr101": [3.33, 10.3, 8.94], "Zr102": [2.94, 4.11, 0.49], "Zr103": [3.01, 7.53, 6.56], "Zr104": [3.26, 4.99, 3.58], "Zr105": [5.44, 4.09, 9.67], "Zr106": [3.37, 6.56, 9.74], "Zr107": [5.81, 6.78, 0.9], "Eu108": [2.06, 10.68, 1.35]}}, "gap_in_hse06_ev": 5.24, "gap_in_r2scan_ev": 4.07, "levels": [{"charges": "0/−1", "above_valence_edge_in_hse06_ev": 1.14, "below_conduction_edge_in_hse06_ev": 4.1, "above_valence_edge_in_r2scan_ev": 0.48, "notes_on_hse06": ["Here a carrier lies mainly on the film's atoms beyond the defect's first neighbours at charge 0, in a trap that the film has anyway or that the defect made."]}, {"charges": "−1/−2", "above_valence_edge_in_hse06_ev": 4.06, "below_conduction_edge_in_hse06_ev": 1.18, "above_valence_edge_in_r2scan_ev": 2.94}], "vertical_levels": [{"from_charge": "−1", "to_charge": "−2", "above_valence_edge_in_hse06_ev": 5.02, "below_conduction_edge_in_hse06_ev": 0.22}, {"from_charge": "−2", "to_charge": "−1", "above_valence_edge_in_hse06_ev": 3.02, "below_conduction_edge_in_hse06_ev": 2.22}], "states_in_hse06": [{"charge": "0", "unpaired_electrons": 7, "carriers": "some trapped elsewhere in the film", "lowest_of_the_charges_tried_at_fermi_levels": "below 1.14 eV", "formation_energy_in_r2scan_ev": 4.07, "bonds_of_the_added_Eu": "O at 2.18, O at 2.23, O at 2.23, O at 2.28, O at 2.41, O at 2.41 Å", "atoms_with_most_spin": [{"atom": "Eu108", "spin": 6.01}, {"atom": "O68", "spin": 0.71, "from_the_added_atom_angstrom": 4.3, "bonds": "Zr at 2.18, Zr at 2.28, Zr at 2.29 Å"}, {"atom": "O41", "spin": 0.2, "from_the_added_atom_angstrom": 2.2, "bonds": "Zr at 2.03, Zr at 2.08, Eu at 2.23 Å"}, {"atom": "O19", "spin": 0.1, "from_the_added_atom_angstrom": 6.4, "bonds": "Zr at 2.02, Zr at 2.08, Zr at 2.09 Å"}], "other_minima": [{"uncorrected_energy_over_this_in_hse06_ev": 0.75, "unpaired_electrons": 7, "carriers": "on or beside the defect"}], "unpaired_electrons_tried_in_either_method": [7], "starts": {"HSE06": 3, "r²SCAN": 9}, "largest_force_ev_per_angstrom": 0.044, "relaxed_positions_of_atoms_that_moved_over_0.15_angstrom": {"O5": [1.07, 8.49, 0.78], "O7": [1.29, 1.8, 1.64], "O18": [5.06, 6.01, 8.68], "O19": [7.37, 9.69, 9.25], "O41": [3.38, 10.7, 10.95], "O48": [0.17, 0.15, -0.09], "O63": [4.57, 2.67, 10.76], "O66": [2.65, 9.46, 3.13], "O69": [3.98, 0.91, 1.75], "Zr80": [4.91, 0.86, 11.46], "Zr81": [6.0, 8.22, 9.26]}}, {"charge": "−1", "unpaired_electrons": 6, "carriers": "on or beside the defect", "lowest_of_the_charges_tried_at_fermi_levels": "above 1.14 eV and below 4.06 eV", "formation_energy_in_r2scan_ev": 4.55, "correction_included_in_hse06_ev": -0.01, "bonds_of_the_added_Eu": "O at 2.16, O at 2.20, O at 2.25, O at 2.28, O at 2.38, O at 2.48 Å", "atoms_with_most_spin": [{"atom": "Eu108", "spin": 6.0}], "unpaired_electrons_tried_in_either_method": [6], "starts": {"HSE06": 2, "r²SCAN": 10}, "largest_force_ev_per_angstrom": 0.005, "relaxed_positions_of_atoms_that_moved_over_0.15_angstrom": {"O4": [8.52, 8.83, 5.55], "O7": [1.38, 2.0, 1.53], "O25": [8.57, 10.65, 3.18], "O29": [0.37, 1.03, 3.96], "O46": [1.38, 3.38, 10.84], "O48": [0.15, 0.2, -0.04], "O64": [10.84, 9.66, 4.54], "O66": [2.67, 9.42, 3.12], "O69": [4.0, 0.9, 1.76], "Zr76": [0.62, 2.88, 3.15], "Zr87": [1.81, 10.01, 4.85], "Zr89": [9.53, 0.43, 4.55], "Eu108": [1.99, 10.73, 1.49]}}, {"charge": "−2", "unpaired_electrons": 7, "carriers": "on or beside the defect", "lowest_of_the_charges_tried_at_fermi_levels": "above 4.06 eV", "formation_energy_in_r2scan_ev": 7.48, "correction_included_in_hse06_ev": 0.15, "bonds_of_the_added_Eu": "O at 2.28, O at 2.31, O at 2.39, O at 2.41, O at 2.50, O at 2.57, O at 3.04 Å", "atoms_with_most_spin": [{"atom": "Eu108", "spin": 6.85}], "unpaired_electrons_tried_in_either_method": [7], "starts": {"HSE06": 1, "r²SCAN": 10}, "largest_force_ev_per_angstrom": 0.018, "relaxed_positions_of_atoms_that_moved_over_0.15_angstrom": {"O4": [8.51, 8.81, 5.56], "O5": [1.05, 8.48, 0.79], "O7": [1.45, 2.22, 1.42], "O13": [1.42, 8.13, 5.79], "O18": [4.82, 5.78, 8.46], "O25": [8.59, 10.63, 3.18], "O29": [0.38, 1.04, 3.87], "O32": [3.75, 9.06, 5.49], "O46": [1.24, 3.49, 10.76], "O48": [0.05, 0.23, -0.12], "O64": [10.85, 9.67, 4.56], "O65": [10.66, 2.28, 9.27], "O66": [2.72, 9.33, 3.17], "O69": [4.06, 0.93, 1.8], "Zr76": [0.62, 2.9, 3.11], "Zr77": [10.72, 2.23, 0.16], "Zr87": [1.84, 9.97, 4.84], "Zr89": [9.56, 0.45, 4.52], "Zr90": [4.23, 8.07, 3.46], "Zr102": [2.74, 3.97, 0.51], "Eu108": [1.91, 10.76, 1.59]}}]}